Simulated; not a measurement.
{"formula": "CsGaCl4", "space_group": "Pnma", "property": "spin–orbit splittings at the band edges", "method": {"name": "r²SCAN with spin–orbit coupling", "program": "dft", "known_error": "In our tests on 11 semiconductors with no atom heavier than tellurium, r²SCAN's split-off energies were typically 5% under the measured ones (in Carrier and Wei, arXiv:cond-mat/0403409), while its gaps are usually too narrow, and its spin splittings have had only one test against measurement (Sakano et al., arXiv:1205.3005)."}, "notes": ["The bands, and so the gap, were made self-consistent with spin–orbit coupling, with no atom moved.", "The crystal has an inversion, which with time reversal keeps every level twofold, so no band's spins are split.", "The remaining notes are on the crystal's structure and ground state.", "The gap of a halide in r²SCAN+rVV10 is typically 25 to 35% too narrow, by our tests."], "structure": {"cell": {"a": 11.607, "b": 7.006, "c": 9.259}, "sites": [["Cs", "4c", 0.1796, 0.25, 0.1707], ["Ga", "4c", 0.0741, 0.25, 0.6927], ["Cl", "4c", 0.2262, 0.25, 0.555], ["Cl", "4c", 0.4136, 0.25, 0.9283], ["Cl", "8d", 0.0835, 0.0002, 0.8334]], "relaxed_in": "r²SCAN+rVV10", "starting_structure": "a measured one from the Crystallography Open Database"}, "values": {"r²SCAN_gap_without_the_coupling_eV": 5.27, "r²SCAN_gap_with_the_coupling_eV": 5.27, "valence_top_at": "Γ", "conduction_bottom_at": "Γ", "valence_spin_splitting_meV": 0, "valence_spin_splitting_coefficient_α_eV_Å": 0, "conduction_spin_splitting_meV": 0, "conduction_spin_splitting_coefficient_α_eV_Å": 0}, "ground_state": {"method": "r²SCAN+rVV10", "program": "dft", "energy_above_hull_meV_per_atom": 0, "magnetic_order": "none"}, "notes_on_the_results": {"notes": ["Without the coupling, neither edge is a threefold level that lies clear of the other bands, so no split-off energy is given."]}, "run_times": {"this_property": ["r²SCAN single point (24 atoms, 18 k-points): 18 s on 4 vCPUs (AMD EPYC).", "r²SCAN single point (24 atoms, 48 k-points): 11 s on 16 vCPUs (AMD EPYC).", "r²SCAN single point with band energies (24 atoms, 18 k-points, bands at 44 k-points): 17 s on 16 vCPUs (AMD EPYC).", "r²SCAN single point with band energies (24 atoms, 18 k-points, bands at 4 k-points): 17 s on 4 vCPUs (AMD EPYC).", "r²SCAN+SOC single point with band energies (24 atoms, 18 k-points, with a search for the band edges over many further k-points): 39 s on 16 vCPUs (AMD EPYC).", "Together these used 20 vCPU-minutes."]}}